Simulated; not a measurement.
{"formula": "Y3Pd2Al4", "space_group": "C2/m", "property": "optical response and colour of a metal", "method": {"name": "r²SCAN", "program": "dft", "known_error": "In our tests on 21 metals, its reflectance near 633 nm missed the measured one by 4 percentage points in the median, but by 19 to 28 in copper, TiN and AuAl₂, and in an earlier test by 38 in VN."}, "notes": ["The spectrum is that of independent particles, without local fields or spin–orbit coupling. The free electrons' damping isn't calculated, but taken as 0.1 eV. The transitions between bands are smeared by 0.1 eV, and their lifetimes, which would smooth peaks and dips, are left out.", "A reflectance is a flat surface's at normal incidence, and the colour is that of its mirror reflection in daylight. They and ε are means over polarisations. The film is free-standing and has that mean ε, and the sunlight is AM1.5G. The sphere is far smaller than the wavelength, and a value for a range is a mean over photon energy. The dip is the lowest clear local minimum from 390 to 750 nm, and its place is only rough.", "The lowest plasmon is taken as the first energy at which ε₁ rises through zero with an ε₂ under 2, or under 5 if that zero is sharp. The strongest peak of energy loss can lie far higher. Over 8 eV ε₁ often grazes zero, so the plasmon can be many eV wide, and another zero could have counted. Its energy hasn't been tested against measurement."], "values": {"unscreened_plasma_energy_of_free_electrons_eV": 2.86, "least_unscreened_plasma_energy_over_polarisations_eV": 2.24, "polarisation_of_plasmon_and_onset": "in the direction in which the crystal conducts best", "lowest_plasmon_eV": 13.39, "interband_onset_eV": null, "reflectance_percent": {"450 nm": 41, "550 nm": 54, "633 nm": 59, "650 nm": 61}, "permittivity_at_633_nm": {"ε1": -6.7, "ε2": 15}, "dip_in_reflectance": {"wavelength_nm": 410, "reflectance_percent": 40}, "interband_ε2": {"0.5 eV": 54, "0.75 eV": 47, "1 eV": 58, "1.25 eV": 40, "1.5 eV": 28, "2 eV": 14, "3 eV": 9.7, "5 eV": 7.1}, "plasmonic_quality_−ε1/ε2_at_633_nm": 0.46, "colour_CIELAB": {"L*": 79, "a*": 0, "b*": 12, "C*": 12}, "sunlight_absorbed_by_an_opaque_piece_percent": 40, "daylight_through_a_10_nm_film_percent": 34, "width_of_hyperbolic_range_eV": 0.0, "absorption_of_a_small_sphere_in_water_um2_per_um3": {"400 to 700 nm": 22, "700 to 1350 nm": 4.4}, "mean_interband_ε2_from_800_to_2500_nm": 45}, "structure": {"cell": {"a": 10.717, "b": 4.442, "c": 8.558, "beta": 113.56}, "sites": [["Y", "2a", 0, 0, 0], ["Y", "4i", 0.3188, 0, 0.3574], ["Pd", "4i", 0.4069, 0, 0.7362], ["Al", "4i", 0.0189, 0, 0.3563], ["Al", "4i", 0.2622, 0, 0.9193]], "relaxed_in": "r²SCAN", "starting_structure": "a calculated one from the Alexandria database"}, "ground_state": {"method": "r²SCAN", "program": "dft", "energy_above_hull_meV_per_atom": 65, "magnetic_order": "none"}, "notes_on_the_results": {"notes": ["The free electrons' plasma energy is 2.86 eV (3.7 along b, 2.4 at 40° from a and 2.2 at 16° from c). The plasmon is given for light polarised in the direction in which the crystal conducts best. That polarisation's ε₁ first rises through zero at 2.73 eV, but with an ε₂ of 7.5 that is too damped to count as a plasmon. The lowest zero that is sharp, or has little loss, is the plasmon at 13.39 eV.", "Up to 8 eV, the mean ε₂ of the transitions between bands has a local peak of 58 at 1.0 eV. For light polarised in the direction in which the crystal conducts best, the ε₂ of the transitions between bands is already over 1 at 0.3 eV, the lowest energy that is looked at, so no onset is given. A clear window, in which it stays under 1 just above the plasmon, is looked for only where the plasmon lies under 5 eV.", "At 633 nm, depending on the polarisation, the reflectance runs from 55 to 64%, a contrast of 8 points by the unrounded values.", "The absorption of a small sphere of it in water has no strong, clear peak between 0.5 and 5 eV, but rises to 75 μm² per μm³ by 5 eV. The sphere's plasmon needs ε₁ near −3.5 and a small ε₂.", "From 2.43 eV to 4.16 eV, ε₁ is negative for one polarisation and positive for another, and that is the widest of several such stretches. But to count as hyperbolic it has to be larger in size than ε₂ in both, and no such range is 0.05 eV wide. Within that stretch it comes nearest at 3.54 eV, where ε is −2.3 + 11i at 34° from c and 2.2 + 10i at 10° from a."]}, "run_times": {"this_property": ["r²SCAN single point with independent-particle optics (9 atoms, 375 k-points, 120 bands, k·p interpolation between the k-points): 30 s on 16 vCPUs (AMD EPYC)."]}}